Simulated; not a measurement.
{"formula": "Na2CuAs", "space_group": "Cmcm", "property": "relaxed structure and formation energy", "method": {"name": "r²SCAN", "program": "dft", "known_error": "On compounds other than oxides and halides in our tests, it missed measured formation enthalpies by 0.06 eV per atom and volumes by 1.6% on average. Its competing phases and elements may have used any of our builds. Put on one zero, their energies agreed within 0.13 meV per atom in nine of ten, but about one magnetic run in fifty ended in another state."}, "notes": ["A learned potential took the relaxation's first steps, and DFT finished it. No distortion of lower symmetry was looked for, except any that an order of spins or orbitals brings, so the crystal may be unstable against one.", "The hull is built from a list of measured and predicted phases of these elements, in the same method. Most of those were relaxed by a learned potential and then loosely by DFT, which in a few left the potential's cell as it was.", "In our tests the cohesive energies of 22 transition metals missed by 0.4 eV per atom on average, and a compound carries its elements' errors in proportion.", "The formation energy is relative to bcc Na, fcc Cu and black As (not its usual form)."], "structure": {"cell": {"a": 8.806, "b": 7.154, "c": 5.255}, "sites": [["Na", "8g", 0.1741, 0.3545, 0.25], ["Cu", "4a", 0, 0, 0], ["As", "4c", 0, 0.7324, 0.25]], "relaxed_in": "r²SCAN", "before_relaxation": {"source": "a calculated one from the Materials Project", "space_group": "Cmcm", "cell": {"a": 8.768, "b": 7.128, "c": 5.265}, "sites": [["Na", "8g", 0.1745, 0.3542, 0.25], ["Cu", "4a", 0, 0, 0], ["As", "4c", 0, 0.7318, 0.25]]}}, "values": {"formation_energy_eV_per_atom": -0.467, "energy_above_hull_meV_per_atom": 0, "cohesive_energy_eV_per_atom": 2.7, "band_gap_eV": 0.86, "gap_is_direct": false, "least_direct_gap_eV": 0.98, "density_g_per_cm3": 3.7, "volume_Å3_per_atom": 20.69, "magnetic_order": "none", "dimensions_of_bonding": 3, "is_polar": false, "nearest_neighbours_Å": {"Cu–As": 2.32, "Na–As": 3.0}, "neighbours": {"Na": "4 As (1 at 3.00, 2 at 3.10 and 1 at 3.11 Å) and 1 Na at 3.07 Å [NaAs₄, with angles of 86, 114, 116 and 136°]", "Cu": "2 As at 2.32 Å (180° apart) and 2 Cu at 2.63 Å", "As": "2 Cu at 2.32 Å (69° apart) and 8 Na (2 at 3.00, 4 at 3.10 and 2 at 3.11 Å)"}, "shortest_distances_of_other_pairs_Å": {"Na–Cu": 3.24}, "lowest_mixture_of_other_formulas": [{"formula": "Na3Cu3As2", "space_group": "R-3m", "share_of_atoms": 0.667, "formation_energy_eV_per_atom": -0.379, "structure_is_by_analogy": true}, {"formula": "Na3As", "space_group": "P6_3/mmc", "share_of_atoms": 0.333, "formation_energy_eV_per_atom": -0.551, "structure_is_from": "the Materials Project"}], "energy_above_that_mixture_meV_per_atom": -30}, "notes_on_the_results": {"notes": ["Through its 4 As, Na shares a face with 1 Na, edges with 6 Na, and corners with 13 Na (Na–As–Na 77 to 157°). That count leaves out Cu.", "Learned potentials relaxed some other structures of this formula and put them higher, and DFT didn't calculate them. The nearest is in space group P6_3/mmc, and is estimated to lie about 100 meV per atom higher.", "The relaxed crystal is itself among the listed phases, one from the Materials Project, and the Materials Project or the COD lists a sample in its space group.", "No moments survive from a start with parallel spins.", "The band gap is indirect, from the zone-boundary point k = (1, 0, 0) to Γ. The least direct gap lies at the zone-boundary point k = (1, 0, 0). Here k is in the reciprocal axes of the conventional cell.", "At its size, the gap in r²SCAN is typically 20 to 40% too narrow, by our tests, and can be under half the real one."]}, "run_times": {"relaxation_and_ground_state": ["r²SCAN single point, 3 runs (8 atoms): from 7 s (288 k-points) to 12 s (75 k-points, spin-polarised) on 4 vCPUs, summing to 28 s.", "r²SCAN relaxation (8 atoms, 120 k-points, 5 steps): 10 s on 4 vCPUs (AMD EPYC 9R45).", "r²SCAN single point with band energies, 2 runs (8 atoms, 144 k-points): 10 s (bands at 139 k-points) and 11 s (bands at 8 k-points) on 4 vCPUs.", "Together these used 3.9 vCPU-minutes."]}}